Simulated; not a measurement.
{"formula": "ScTi4In5", "space_group": "P4/mmm", "property": "magnetic ground state among collinear orders", "method": {"name": "r²SCAN", "program": "dft", "known_error": "On metals with no moment on V to Ni or in an f shell in our tests, it told rightly whether a magnet has a net moment or is an antiferromagnet in 4 of 7, gave moments to 7 of 18 that have no magnetic order, and made weak magnets' moments several times too large. Its competing phases and elements may have used any of our builds. Put on one zero, their energies agreed within 0.13 meV per atom in nine of ten, but about one magnetic run in fifty ended in another state."}, "notes": ["The moments are spins alone, and a site's is that within a sphere whose radius is about 0.4 of its atom's shortest bond.", "A label such as Ti1 counts that element's sites, in the structure's order.", "r²SCAN can give a metal moments that are too large, or that the real one lacks, and can choose the wrong order."], "caution": "Some of these results are doubtful; see the notes after them.", "structure": {"cell": {"a": 3.017, "c": 21.671}, "sites": [["Sc", "1a", 0, 0, 0], ["Ti", "2g", 0, 0, 0.2057], ["Ti", "2g", 0, 0, 0.4029], ["In", "1d", 0.5, 0.5, 0.5], ["In", "2h", 0.5, 0.5, 0.1067], ["In", "2h", 0.5, 0.5, 0.305]], "relaxed_in": "r²SCAN", "starting_structure": "a calculated one from the Alexandria database"}, "values": {"magnetic_order": "antiferromagnetic", "kind_of_order_is_decided_in_this_method": true, "net_moment_μB_per_formula_unit": 0.0, "site_moments_μB": {"Sc": [0.55, -0.55], "Ti1": [1.05, -1.05], "Ti2": [0.36, -0.36]}, "list_of_orders": [{"order": "the ground state's order (spins opposed in none of the Sc–Sc pairs at 3.02 Å, none of the Ti1–Ti1 pairs at 3.02 Å, all of the Ti1–Ti2 pairs at 4.20 Å and all of the Sc–Ti1 pairs at 4.42 Å)", "energy_meV_per_magnetic_atom": -16.8}, {"order": "spins opposed in none of the Sc–Sc pairs at 3.02 Å, none of the Ti1–Ti1 pairs at 3.02 Å, all of the Ti1–Ti2 pairs at 4.20 Å and half of the Sc–Ti1 pairs at 4.42 Å", "energy_meV_per_magnetic_atom": -12.5}, {"order": "spins opposed in none of the Sc–Sc pairs at 3.02 Å, none of the Ti1–Ti1 pairs at 3.02 Å and all of the Sc–Ti1 pairs at 4.42 Å (1.0 μB on only half of the Ti)", "energy_meV_per_magnetic_atom": -10.1}, {"order": "parallel spins (0.2 μB on only half of the Ti)", "energy_meV_per_magnetic_atom": 0}]}, "ground_state": {"method": "r²SCAN", "program": "dft", "energy_above_hull_meV_per_atom": 11}, "notes_on_the_results": {"notes": ["By their coarse meshes of k-points, the list's energies can be several meV off.", "Spins are parallel out to 4.27 Å, and opposed in all of the Sc–Ti1 pairs at 4.46 Å and in all at 5.38 Å. That leaves out the Ti atoms with smaller moments. The spins form alternating (001) layers, 4.5 to 12.8 Å apart.", "This is the lowest state found from 15 collinear starts. The list's distances and energies, per magnetic atom, are from rougher runs with fewer k-points, on the structure relaxed from parallel spins. With the two compared states relaxed and with the full k-points, this state lies 27 meV per magnetic atom below parallel spins. The list leaves out further states, from −8.6 up. The atoms that count as magnetic here are all of the Sc and half of the Ti."]}}